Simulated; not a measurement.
{"formula": "Zr2Fe3Si", "space_group": "P6_3/mmc", "property": "electric field gradients and quadrupole couplings", "method": {"name": "r²SCAN", "program": "dft", "known_error": "In our tests on 74 crystals, none a known magnet or with a U, 83 quadrupole couplings lay typically 10% from the measured ones, but small ones can be far off, and in four salts with nearly degenerate d orbitals Fe's Mössbauer splittings were mostly 1.6 to 3 times too large."}, "notes": ["The gradients are for atoms at rest. Vzz is the tensor's principal value of largest size. A coupling is the size of eQVzz/h, for the isotope's tabulated quadrupole moment Q (Stone, IAEA, INDC(NDS)-0833, 2021).", "The gradients are those of the magnetic state, whose order, uneven filling of the orbitals or slight distortion can give a site a gradient or an asymmetry that the structure's symmetry forbids. Where it makes a site's atoms differ, the largest is given. An NQR line leaves out the hyperfine field of that order, which would split it.", "The remaining notes are on the crystal's structure and ground state.", "r²SCAN can give a metal moments that are too large, or that the real one lacks, and can choose the wrong order."], "caution": "Some of these results are doubtful; see the notes after them.", "structure": {"cell": {"a": 4.982, "c": 8.166}, "sites": [["Zr", "4f", "1/3", "2/3", 0.0631], ["Fe", "6h", 0.8307, 0.6614, 0.25], ["Si", "2a", 0, 0, 0]], "relaxed_in": "r²SCAN", "starting_structure": "a calculated one from the Materials Project"}, "values": {"sites": {"Zr": {"Vzz_1e21_V_per_m2": -1.97, "asymmetry": 0.0, "Vzz_axis": "along c (towards a neighbouring Zr)", "isotope": "91Zr", "quadrupole_coupling_size_MHz": 8.39, "highest_NQR_line_MHz": 2.52}, "Fe": {"Vzz_1e21_V_per_m2": -3.75, "asymmetry": 0.24}, "Si": {"Vzz_1e21_V_per_m2": -1.08, "asymmetry": 0.0}}}, "ground_state": {"method": "r²SCAN", "program": "dft", "energy_above_hull_meV_per_atom": 0, "magnetic_order": "ferrimagnetic"}, "notes_on_the_results": {"notes": ["At Fe and Si, a coarser mesh of k-points may change the gradient by up to a quarter, or by 0.04 × 10²¹ V/m² where it is small."]}, "run_times": {"this_property": ["r²SCAN single point with electric field gradients, 2 runs (12 atoms, spin-polarised): 22 s (600 k-points) and 34 s (1,352 k-points) on 16 vCPUs (AMD EPYC)."]}}